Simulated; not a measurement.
{"formula": "ThAg2", "space_group": "P6/mmm", "property": "orbital make-up of the electronic states", "method": {"name": "r²SCAN, with Löwdin's projections of the states", "program": "our DFT code", "known_error": "In our tests on 61 crystals, our DFT code and VASP agreed within 0.05 eV on a centre and 1 point on a share nine times in ten, but another choice of orbitals often changes a share by 10 to 60% of itself, and typically moves a centre by 0.1 eV, or by 0.3 for an early metal's d and 0.7 for a metal's p."}, "notes": ["Our DFT code projects the states on free atoms' orbitals, made orthogonal by Löwdin's method, and our own script averages over energy, so counts and shares are approximate.", "A shell's centre is the mean energy of the middle 80% of its filled states, over all its element's atoms, and its marks are the means around their 10% and 90% points. Its count includes its share of the bonds, so a formally empty shell has one too.", "Energies are from the Fermi level, and states are counted down to −12 eV, or −17 for Th 6d. A shell may have gaps between its marks, so its centre is a mean and needn't be a level. Weight in a distant band can pull a mark far out, and the centre too.", "Densities of states are of both spins, and are converged to about 5%, except beside narrow peaks and in dips. Those at the Fermi level are averaged over about 0.1 eV, so beside a steep edge they take in its tail.", "The rest of the states lies in shells that aren't named, such as most elements' outer s, or in no orbital, as between the atoms. Most metals' empty p shells aren't projected on, so their neighbours' counts and shares take in part of that weight.", "The d shell of Th is wide enough to take in part of the neighbours' states, so its weight in the filled states and at the Fermi level can be too high.", "The f shell of Th is empty in the free atom, so its count is mixed in from other states, and its weight in the filled states and at the Fermi level depends much on the projection.", "These states are calculated without spin–orbit coupling, which would split Th 5f and Th 6d."], "values": {"filled_shells": {"Th 6d": {"electrons_per_atom": 3.2, "centre_eV": -1.98, "lower_mark_eV": -5.6, "upper_mark_eV": -0.3}, "Th 5f": {"electrons_per_atom": 0.4, "centre_eV": -1.79, "lower_mark_eV": -5.5, "upper_mark_eV": -0.2}, "Ag 4d": {"electrons_per_atom": 9.7, "centre_eV": -5.12, "lower_mark_eV": -6.0, "upper_mark_eV": -4.2}}, "states_at_the_fermi_level_per_eV_per_atom": 0.46, "mean_states_per_eV_per_atom_in_ranges_from_the_fermi_level": {"−1.5 to 0 eV": 0.57, "−0.3 to 0 eV": 0.6, "0 to 0.3 eV": 0.5, "0 to 1.5 eV": 0.84}, "shares_at_the_fermi_level_percent": {"Th 6d": 58, "Th 5f": 17, "Ag 4d": 5, "the rest": 20}, "states_at_the_fermi_level_per_eV_per_atom_of_its_element": {"Th 6d": 0.8, "Th 5f": 0.23, "Ag 4d": 0.032}}, "structure": {"cell": {"a": 4.867, "c": 3.348}, "sites": [["Th", "1a", 0, 0, 0], ["Ag", "2d", "1/3", "2/3", 0.5]], "relaxed_in": "r²SCAN", "starting_structure": "a measured one from the Crystallography Open Database"}, "ground_state": {"method": "r²SCAN", "program": "our DFT code", "energy_above_hull_meV_per_atom": 0, "magnetic_order": "none"}, "notes_on_the_results": {"notes": ["Within 1.5 eV of the Fermi level the density of states, per eV and atom and averaged over about 0.1 eV, is highest (1.90) at the upper end of that range. Within 1.5 eV of the Fermi level it is lowest (0.32) at −1.30 eV."]}, "run_times": {"this_property": ["Our DFT code, r²SCAN single point with density of states (3 atoms, 891 k-points, 5,120-point k-mesh for the density of states): 12 s on 4 vCPUs (AMD EPYC)."]}}